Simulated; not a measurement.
{"formula": "Lu2(CN2)3", "space_group": "R-3c", "property": "elastic stiffness", "method": {"name": "r²SCAN, from the stresses under strains of about 1% with the atoms relaxed, at 0 K", "program": "dft", "known_error": "In our tests of r²SCAN on semiconductors and insulators without moments, the bulk modulus was typically 6% from the measured one (167 crystals), and the shear modulus 4%, mostly too high (57)."}, "notes": ["The constants are the independent ones, in Voigt's notation, with x along a and y in the plane of a and b.", "The first three moduli are a polycrystal's, as Hill's means of Reuss's and Voigt's bounds, and they give the sound speeds and the Debye temperature. The hydrostatic bulk modulus is a single crystal's, in the limit of zero pressure. The minimum conductivity is Cahill's estimate of what vibrations alone would carry in the same solid fully disordered, at high temperature, and isn't the crystal's.", "An elastically stable crystal can still have unstable vibrations.", "The remaining notes are on the crystal's structure and ground state.", "The gap in r²SCAN is typically 20 to 30% too narrow, by our tests."], "caution": "Some of these results are doubtful; see the notes after them.", "structure": {"cell": {"a": 6.269, "c": 29.46}, "sites": [["Lu", "12c", 0, 0, 0.1641], ["C", "18e", 0.2965, 0, 0.25], ["N", "36f", 0.0042, 0.4099, 0.9559]], "relaxed_in": "r²SCAN", "starting_structure": "a measured one from the Crystallography Open Database"}, "values": {"bulk_modulus_GPa": 85.2, "shear_modulus_GPa": 26.6, "young_modulus_GPa": 72.4, "poisson_ratio": 0.36, "elastically_stable": true, "elastic_constants_GPa": {"C11": 85.5, "C12": 54.6, "C13": 76.2, "C33": 319, "C44": 24.5, "C14": 2.4}, "density_g_per_cm3": 4.67, "hydrostatic_bulk_modulus_GPa": 69.9, "bulk_modulus_bounds_GPa": [69.9, 100], "shear_modulus_bounds_GPa": [21.5, 31.8], "universal_anisotropy_index": 2.8, "bulk_over_shear_modulus": 3.2, "young_moduli_along_x_y_z_GPa": [47.1, 47.1, 237], "linear_compressibilities_along_x_y_z_per_TPa": [7.34, 7.34, -0.37], "longitudinal_sound_speed_km_per_s": 5.08, "transverse_sound_speed_km_per_s": 2.39, "mean_sound_speed_km_per_s": 2.69, "debye_temperature_K": 323, "minimum_lattice_thermal_conductivity_W_per_m_K": 0.89}, "ground_state": {"method": "r²SCAN", "program": "dft", "energy_above_hull_meV_per_atom": 0, "magnetic_order": "none"}, "notes_on_the_results": {"notes": ["The crystal is so anisotropic that its polycrystal's moduli are only a rough guide."]}, "run_times": {"this_property": ["r²SCAN relaxation in a fixed cell for the elastic constants, 5 runs (22 atoms, 64 k-points): from 8 s (1 step) to 33 s (5 steps) on 16 vCPUs (AMD EPYC), summing to 1.7 min."]}}